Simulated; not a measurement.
{"formula": "AgBiMo4O14", "space_group": "I4", "property": "refractive index and optical absorption", "method": {"name": "r²SCAN with spin–orbit coupling, by independent particles, with the shift that would give HSE06's gap without the coupling, and without excitons, local fields or phonons", "program": "dft", "known_error": "In our tests it missed 15 measured gaps of compounds of Tl, Pb or Bi by 0.4 eV on average, mostly too low, and eight refractive indices were 4% too high."}, "notes": ["Each transition is smeared by 0.1 eV, which limits how well an onset is placed.", "The onsets share the error of HSE06's gap. In our tests on 35 oxides of early transition metals to which it gave over 4 eV, HSE06's gap was always wider than the measured one, mostly an edge of absorption, by 1.0 eV on average.", "The remaining notes are on the crystal's structure and ground state.", "r²SCAN puts Cu's and Ag's filled d levels too high, so such a compound's gap is typically 0.8 to 1.5 eV too narrow, and can close.", "With spin–orbit coupling a gap in r²SCAN is usually too narrow, so it needn't be nearer the real one than the gap without."], "structure": {"cell": {"a": 8.939, "c": 8.26}, "sites": [["Ag", "2a", 0, 0, 0.0025], ["Bi", "2a", 0, 0, 0.4089], ["Mo", "8c", 0.1226, 0.3333, 0.7178], ["O", "4b", 0, 0.5, 0.1828], ["O", "8c", 0.0656, 0.2449, 0.8917], ["O", "8c", 0.1039, 0.2095, 0.5556], ["O", "8c", 0.1097, 0.8091, 0.2365]], "relaxed_in": "r²SCAN", "starting_structure": "a calculated one from the Open Quantum Materials Database"}, "values": {"refractive_index_at_long_wavelengths": 2.05, "electronic_permittivity": 4.22, "refractive_index_at_589_nm": 2.12, "refractive_index_at_589_nm_by_polarisation": {"across c": 2.11, "along c": 2.14}, "birefringence_at_long_wavelengths": 0.027, "birefringence_at_589_nm": 0.028, "abbe_number": 22, "onset_of_direct_absorption_at_1_per_μm_eV": 4.03, "onset_above_band_gap_eV": 0.35, "onset_of_direct_absorption_at_10_per_μm_eV": 4.6, "direct_absorption_at_589_nm_per_μm": 0, "efficiency_of_an_ideal_solar_cell_0.5_μm_thick_by_direct_absorption_percent": 0.1}, "ground_state": {"method": "r²SCAN", "program": "dft", "energy_above_hull_meV_per_atom": 45, "magnetic_order": "none"}, "notes_on_the_results": {"notes": ["Every transition is moved up by 1.20 eV, which without the coupling would make the least direct gap 4.03 eV, as in HSE06. The coupling narrows r²SCAN's least direct gap by 0.34 eV, to 2.50 eV, which the shift makes 3.69 eV. It narrows r²SCAN's band gap by 0.32 eV, and the same change turns the 4.01 eV in HSE06 into 3.69 eV.", "Direct absorption that is under 1 per μm, but can still matter in a thick piece, begins at the least direct gap of 3.69 eV.", "The polarisations' onsets lie close together: their spread, from where one reaches 1 per μm to where all do, is 0.04 eV.", "Up to 11 eV, the mean ε₂, smoothed, has peaks of 6.4 at 6.8 eV and 4.5 at 9.0 eV.", "Without the coupling, by the same functional and shift, absorption would reach 1 per μm at 4.25 eV, which is 0.24 eV above its band gap of 4.01 eV; the index at 589 nm would be 2.10; the Abbe number would be 23.6; a film's efficiency would be 0.0%."]}, "run_times": {"this_property": ["HSE06 single point with band energies (20 atoms, 3×3×3 k-mesh, bands at 5 k-points): 54 s on 16 vCPUs (AMD EPYC).", "r²SCAN+SOC single point with band energies (20 atoms, 3×3×3 k-mesh, with a search for the band edges over many further k-points): 32 s on 16 vCPUs (AMD EPYC).", "r²SCAN+SOC single point with independent-particle optics (20 atoms, 4×4×4 k-mesh, 12×12×12 k-mesh for the optics, 176 empty bands): 26 min on 32 vCPUs (AMD EPYC).", "r²SCAN single point with independent-particle optics (20 atoms, 4×4×4 k-mesh, 12×12×12 k-mesh for the optics, 88 empty bands): 4.2 min on 16 vCPUs (AMD EPYC).", "r²SCAN single point with independent-particle optics (20 atoms, 4×4×4 k-mesh, 88 empty bands): 5.8 min on 4 vCPUs (AMD EPYC).", "Together these used 16 vCPU-hours."]}}